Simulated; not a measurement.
{"formula": "C26H24Cl2CoN4O8", "space_group": "P-1", "property": "refractive index and optical absorption", "method": {"name": "r²SCAN+rVV10 by independent particles, moved to HSE06's gap, without excitons, local fields, phonons or spin–orbit coupling", "program": "dft", "known_error": "We have no test on magnets, and in our tests on 54 other crystals with direct gaps over 1.2 eV, it missed the refractive index measured below the gap by 3% on average."}, "notes": ["In a magnet one shift for all transitions is crude, and those within an ion's own shell, which colour many such crystals, are missing.", "The onsets share the error of HSE06's gap. In our tests on 44 magnetic insulators of 3d metals, HSE06 missed the measured gap, mostly an edge of absorption, by 0.7 eV on average, and was usually too wide.", "The remaining notes are on the crystal's structure and ground state.", "Without a U, the gap in r²SCAN+rVV10 of a compound with moments on an open d shell can be several times too narrow.", "r²SCAN+rVV10 can choose the wrong magnetic order, or give one to a crystal that really has none."], "caution": "The crystal's structure or ground state is in some doubt; see the notes after the results.", "structure": {"cell": {"a": 7.601, "b": 9.771, "c": 9.684, "alpha": 77.49, "beta": 85.01, "gamma": 71.04}, "sites": [["N", "2i", 0.0059, 0.783, 0.0859], ["N", "2i", 0.3407, 0.5604, 0.8535], ["H", "2i", 0.0108, 0.6087, 0.7462], ["H", "2i", 0.0442, 0.8159, 0.4886], ["H", "2i", 0.1492, 0.2657, 0.6509], ["H", "2i", 0.2331, 0.8946, 0.8318], ["H", "2i", 0.2509, 0.1755, 0.9981], ["H", "2i", 0.2595, 0.4673, 0.29], ["H", "2i", 0.2604, 0.7235, 0.1789], ["H", "2i", 0.2433, 0.6431, 0.7922], ["H", "2i", 0.3677, 0.8439, 0.9615], ["H", "2i", 0.4155, 0.0639, 0.2246], ["H", "2i", 0.4388, 0.5906, 0.8945], ["H", "2i", 0.3944, 0.8478, 0.6391], ["Co", "1a", 0, 0, 0], ["C", "2i", 0.0081, 0.4985, 0.7942], ["C", "2i", 0.0493, 0.0877, 0.2668], ["C", "2i", 0.0984, 0.1764, 0.4792], ["C", "2i", 0.1401, 0.2576, 0.9343], ["C", "2i", 0.1458, 0.6849, 0.165], ["C", "2i", 0.1439, 0.5434, 0.2267], ["C", "2i", 0.1536, 0.3971, 0.8767], ["C", "2i", 0.1725, 0.1211, 0.3578], ["C", "2i", 0.2048, 0.2234, 0.5566], ["C", "2i", 0.3209, 0.4298, 0.9121], ["C", "2i", 0.3562, 0.1102, 0.3165], ["C", "2i", 0.3846, 0.2175, 0.5096], ["C", "2i", 0.4629, 0.1599, 0.3913], ["O", "2i", 0.1229, 0.0024, 0.1817], ["O", "2i", 0.1235, 0.8476, 0.7229], ["O", "2i", 0.271, 0.9281, 0.9119], ["O", "2i", 0.4358, 0.336, 0.9969], ["Cl", "2i", 0.4851, 0.7153, 0.399]], "relaxed_in": "r²SCAN+rVV10", "starting_structure": "a measured one from the Crystallography Open Database"}, "values": {"refractive_index_at_long_wavelengths": 1.71, "electronic_permittivity": 2.92, "refractive_index_at_589_nm": 1.74, "refractive_index_at_589_nm_by_polarisation": {"at 30° from c": 1.64, "at 38° from b": 1.69, "at 30° from a": 1.89}, "birefringence_at_long_wavelengths": 0.221, "birefringence_at_589_nm": 0.243, "abbe_number": 27, "onset_of_direct_absorption_at_1_per_μm_eV": 3.47, "onset_above_band_gap_eV": 0.02, "onset_of_direct_absorption_at_10_per_μm_eV": 5.76, "direct_absorption_at_589_nm_per_μm": 0, "efficiency_of_an_ideal_solar_cell_0.5_μm_thick_by_direct_absorption_percent": 1.3}, "ground_state": {"method": "r²SCAN+rVV10", "program": "dft", "energy_above_hull_meV_per_atom": 211, "magnetic_order": "ferromagnetic", "kind_of_order_is_decided_in_this_method": false}, "notes_on_the_results": {"notes": ["Every transition is moved up by 1.73 eV, which makes the least direct gap 3.47 eV, as in HSE06. The band gap in HSE06 is 3.45 eV, and without a phonon or the flip of a spin nothing is absorbed between the two.", "The transition across r²SCAN+rVV10's least direct gap, at Γ, is weak: its Kane energy 2|p|²/m is 0.14 eV, as a mean over polarisations. The first transition at that point whose mean Kane energy is 1 eV or more lies 2.54 eV higher.", "Some polarisation reaches 1 per μm at 3.47 eV, and at 5.41 eV all of them do, a spread of 1.94 eV. The first polarisation lies at 15° from b and the last at 33° from a, 79° apart. In between, the strongest absorption falls back to 0.11 per μm, at 4.78 eV.", "Up to 10 eV, the mean ε₂, smoothed by 0.1 eV, has 6 peaks, of which the lowest in energy and the most prominent are 0.32 at 3.6 eV, 4.3 at 6.0 eV, 4.3 at 6.6 eV and 2.0 at 8.9 eV.", "The remaining notes are on the crystal's structure and ground state.", "Its volume ends 6% smaller than in the measured structure from which it began. The calculation leaves out thermal and zero-point expansion.", "The magnetic order is undecided, since the lowest states are too close to rank with confidence. The spins lie 7.6 Å or more apart and hardly couple, so they would be paramagnetic at all but the lowest temperatures.", "With one of its ions in another spin state, the crystal lies about as low, and the real one may be in that state."]}, "run_times": {"this_property": ["HSE06 single point with band energies (65 atoms, 12 k-points, bands at 7 k-points, spin-polarised): 90 s on 32 vCPUs (AMD EPYC).", "r²SCAN+rVV10 single point with independent-particle optics (65 atoms, 60 k-points, 279 bands, k·p interpolation between the k-points, spin-polarised): 3.6 min on 16 vCPUs (AMD EPYC).", "r²SCAN+rVV10 single point with independent-particle optics (65 atoms, 60 k-points, 1 k-point for the optics, 90 empty bands, spin-polarised): 3.1 min on 16 vCPUs (AMD EPYC).", "Together these used 2.6 vCPU-hours."]}}